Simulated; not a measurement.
{"formula": "CaFeGe2O6", "space_group": "P2_1/c", "property": "effective masses", "method": {"name": "r²SCAN+U without spin–orbit coupling or phonons, as the bare bands' conductivity masses, averaged over each edge's carriers at 300 K", "program": "The DFT code and BoltzTraP2 26.3.1"}, "notes": ["A carrier's mass is the harmonic mean over directions.", "The distance to the next band is the least at one k-point, among the states within 0.1 eV of the edge.", "The moments are held in their order, which a real crystal may have lost at 300 K. Another order, even of nearly the same energy, can halve or double a heavy mass.", "Values are capped at 50 mₑ. A heavier mass is only rough, and the interpolation's noise can make it far too light.", "These masses can depend strongly on the U, and with the same U two codes differed by a quarter in one of our tests. Real carriers in such a crystal may hop as small polarons, which are left out.", "Coordinates of k are in the reciprocal axes of the conventional cell.", "The remaining notes are on the crystal's structure and ground state.", "In our tests on oxides, the gap in r²SCAN with a U missed measured ones by 0.5 eV on average, and was about as often too wide as too narrow.", "r²SCAN+U can choose the wrong magnetic order, or give one to a crystal that really has none."], "caution": "Some of these results are doubtful; see the notes after them.", "values": {"electron_mass_mₑ": 0.41, "electron_masses_by_direction_mₑ": {"at 5° from the normal to the ab plane": 0.38, "across that direction": 0.42}, "electron_density_of_states_mass_mₑ": 0.4, "effective_density_of_conduction_states_at_300_K_per_cm3": 6.3e+18, "conduction_bottom_at": "Γ", "distance_to_the_next_conduction_band_of_its_spin_eV": 1.37, "hole_mass_mₑ": 44, "hole_masses_by_direction_mₑ": {"along c": 15, "normal to the bc plane": "over 50", "along b": "over 50"}, "hole_density_of_states_mass_mₑ": 17, "effective_density_of_valence_states_at_300_K_per_cm3": 1.7e+21, "valence_top_at": "zone-boundary point k = (0.5, 0.5, 0)", "distance_to_the_next_valence_band_of_its_spin_eV": 0.0}, "structure": {"cell": {"a": 10.326, "b": 9.088, "c": 5.266, "beta": 104.85}, "sites": [["Ca", "4e", 0.225, 0.0501, 0.0353], ["Fe", "4e", 0.2648, 0.663, 0.0372], ["Ge", "4e", 0.0146, 0.1486, 0.4022], ["Ge", "4e", 0.4558, 0.1519, 0.6822], ["O", "4e", 0.0821, 0.525, 0.8522], ["O", "4e", 0.1049, 0.2449, 0.6898], ["O", "4e", 0.1463, 0.6715, 0.3089], ["O", "4e", 0.3611, 0.0083, 0.7445], ["O", "4e", 0.371, 0.6459, 0.74], ["O", "4e", 0.3983, 0.194, 0.3386]], "relaxed_in": "r²SCAN+U (U = 2.5 eV on Fe)", "starting_structure": "a calculated one from the Materials Project"}, "ground_state": {"method": "r²SCAN+U", "program": "dft", "energy_above_hull_meV_per_atom": 24, "magnetic_order": "antiferromagnetic"}, "notes_on_the_results": {"notes": ["The valence band comes within 0.02 eV of its top at Γ too.", "Holes, whose edge lies at the zone-boundary point k = (0.5, 0.5, 0): 14.8 mₑ along c, 1000 normal to the bc plane and 3900 along b, with a harmonic mean of 43.7. Their band comes within 0.02 eV of that edge at Γ, where the gap counts as direct. Their density-of-states mass, with all bands and valleys, is 16.7 mₑ. At the edge's own wavevector, the next band of its spin lies 0.07 eV lower. Among the states within 0.1 eV of the edge, that vertical distance falls to zero.", "The remaining notes are on the crystal's structure and ground state.", "Started from a learned potential's guess instead, DFT relaxes the crystal into another form, with space group P2_1/c and 12.16 Å³ per atom, which is 18 meV per atom lower.", "Another structure of this formula, one from the Materials Project in space group C2/c, lies 18 meV per atom below the crystal."], "on_the_method": {"known_error": "We have no test on magnets or on bands as narrow as its holes', whose masses depend strongly on the functional and the U, and whose real carriers often hop as small polarons."}}, "run_times": {"this_property": ["r²SCAN+U single point with band energies, 6 runs (40 atoms, 84 k-points, spin-polarised): from 2.2 min (bands at 42 k-points) to 14 min (bands at 320 k-points) on 16 vCPUs (Intel Xeon), summing to 39 min.", "BoltzTraP2, band interpolation and Boltzmann transport (40 atoms, 6 bands, 259 irreducible k-points): 8 s on 4 vCPUs (Intel Xeon).", "Together these used 10 vCPU-hours."]}}